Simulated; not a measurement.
{"property": "hyperfine couplings of a paramagnetic defect, as ESR and ENDOR would see them", "host": "4H-SiC", "formula": "SiC", "defect": "Tc on a site of Si", "symbol": "Tc_Si", "charge": 0, "spin_S": "1/2", "lies_on": "the quasi-cubic site of Si", "method": "Every coupling is calculated by DFT, and not measured, in the plane-wave PAW program VASP 6.6.1 (a patched build), with the tensors as in Szász, Hornos, Marsman and Gali (Phys. Rev. B 88, 075202). Each is under its method's name: the screened hybrid HSE06; DD-PBE0, an unscreened hybrid with a share of 1/ε∞ = 0.151 of exact exchange (with ε∞ from r²SCAN in our DFT code); the meta-GGA r²SCAN; or the GGA PBEsol. With less exact exchange a trapped carrier tends to spread further. The cell has 160 sites, on r²SCAN's lattice from our DFT code, with the Γ point alone, a cutoff of 400 eV and the PAW files C, Si_GW and Tc_sv_GW. The starting structure and the spin came from an earlier search over sites, shapes and spins, in r²SCAN and HSE06 in our DFT code. HSE06 relaxed it at that spin, aiming at forces under 0.05 eV/Å. Each method was then made self-consistent at that one structure and spin, from HSE06's orbitals. To show the one k-point's error, which is probably smaller in the hybrids, PBEsol was also run on a 2×2×2 Monkhorst–Pack mesh. The contact term includes VASP's perturbative term for the core's polarisation at C and Tc, which VASP finds with a GGA's potential in every method. It leaves out the frozen core's polarisation at Si. The calculation is scalar-relativistic, with no spin–orbit coupling, and so has no g shift and no orbital term. It has no vibrations either. Nuclear spins, moments and abundances are from EasySpin's table, after Stone (IAEA INDC(NDS)-0658 and 0650).", "lab_check": "For transition-metal guests' own nuclei, the method missed its check against 28 measured couplings: HSE06's median error in a coupling's size was 39%, with 8 within 30%. DD-PBE0's was 39%, r²SCAN's 51% and PBEsol's 48%. Even the 16 d³ and d⁵ ions of V to Fe, which have little orbital moment, were all too small in size in HSE06, by 30 to 57%. The 5 d⁷ and d⁸ ions of Co, Ni and Cu, whose orbital term is left out, were all too large, by 15 to 216%. For nuclei other than transition-metal guests' own, the method passed its check against 73 measured couplings of 45 centres: HSE06's median error in a coupling's size was 7%, with 65 within 30%. DD-PBE0's was 7%, r²SCAN's 10% and PBEsol's 19%. HSE06's median error in 16 measured quadrupole couplings' sizes was 8%, and 58 of 71 centres had the point group of their source's model. Signs weren't checked, and many of the measured values were read from abstracts or from others' tables. Another 8 measured centres have no finished calculation.", "known_error": "In tests in HSE06 on a few centres, the largest coupling of the atom with the most spin changed by up to 7% in a cell twice as large (5 centres, in SiC, AlN, Si₃N₄ and HfO₂), by up to 3% with a higher cutoff and finer grids (9 centres), and by under 1% when relaxed further (10). In the first two of those tests, weaker couplings changed by up to 11% and 6%. All of those were at the Γ point. For five more centres in smaller cells of InGaZnO₄, In₂O₃ and ZnO, three of them at a mean-value point, the higher cutoff and finer grids changed none by over 4%. In narrower gaps the spin reaches further, and the errors are larger: for Se⁺ in Si, in PBEsol, 512 sites on a mesh changed the nearest Si's coupling by about 20%, and a weaker one by over a factor of two. Each PAW file was tested on a few small radicals or free ions, against all-electron X2C in PySCF in the same functional, with the coupling's operator by our own code. Each isotope below has VASP's error in a for the worst test with s-like spin, and for the worst with pure p or d spin, whose a comes from polarisation alone, where there was such a test. Those errors are percentages of the all-electron HSE06 value, and a positive one lies on the side away from zero. With p or d spin, much of r²SCAN's and PBEsol's difference from HSE06 in a is this error in the core's treatment, so b and the atoms' spins compare the functionals more fairly. The field gradients weren't tested in that way. Quadrupole couplings of B, Zn, Ga, Ge and In may be somewhat off. Searching 47 defects again, with three times the random moves, found a state that was over 0.1 eV lower at 5 of their 154 stable charges (3%), all in oxides.", "definitions": "Couplings are for H = S·A·I, with the state's whole spin S, and include the sign of the isotope's magnetic moment. The isotropic part a is the contact term. The axial part b is half of the dipolar principal value of largest size, so an axial tensor has a + 2b along its axis and a − b across it. At g = 2, 28.0 MHz splits a line by 1 mT. Vzz is the electric field gradient's principal value of largest size, and η is |Vxx − Vyy|/|Vzz|. In the methods other than HSE06, b and Vzz are from the principal values whose axes lie nearest to HSE06's. An atom's spin is the net spin, in electrons, of all the space that is nearer to it than to any other atom, so a vacancy's is shared among its neighbours. The parts by angular momentum are those within its PAW sphere, which misses much of a diffuse orbital and can take in some of a neighbour's. Places are in Å from the defect's middle. They and the axes are in the Cartesian frame of the primitive cell below. A small v is a vacancy.", "notes": ["Spin lies in the d shell of Tc. Except in high-spin d⁵ and octahedral d³, the missing orbital term can change its couplings by up to a factor of three, or even their sign."], "structure_in_HSE06": {"in_words": "One Tc lies on a 4-fold site of Si, with 4 C at 1.97 to 2.04 Å.", "atoms_as_element_x_y_z_spin": ["Tc 0.00 0.00 0.00 0.83", "C -1.63 0.96 -0.55 0.02", "C 0.05 -1.90 -0.57 0.01", "C 1.68 0.94 -0.57 0.01", "C 0.02 0.00 2.04 0.01"]}, "spin_on_all_atoms_by_element": {"HSE06": {"C": 0.07, "Si": 0.11, "Tc": 0.83}, "DD-PBE0": {"C": 0.09, "Si": 0.11, "Tc": 0.8}, "r²SCAN": {"C": 0.09, "Si": 0.12, "Tc": 0.8}, "PBEsol": {"C": 0.14, "Si": 0.13, "Tc": 0.73}, "PBEsol on the mesh": {"C": 0.14, "Si": 0.13, "Tc": 0.73}}, "isotopes": {"⁹⁹Tc": {"I": "9/2", "γ/2π_MHz/T": 9.629, "Q_barn": -0.129, "natural_abundance_percent": 0.0, "tests_on_radicals": {"with pure d spin": {"all_electron_a_in_HSE06_MHz": -621, "VASP's_error_percent": {"HSE06": 1, "r²SCAN": 2, "PBEsol": 0}}}}, "²⁹Si": {"I": "1/2", "γ/2π_MHz/T": -8.465, "natural_abundance_percent": 4.6832, "tests_on_radicals": {"with s-like spin": {"all_electron_a_in_HSE06_MHz": -416, "VASP's_error_percent": {"HSE06": 1, "r²SCAN": -5, "PBEsol": 2}}, "with pure p spin": {"all_electron_a_in_HSE06_MHz": -145, "VASP's_error_percent": {"HSE06": 3, "r²SCAN": -15, "PBEsol": 8}}, "VASP's_error_in_b_in_HSE06_percent": -1}}, "¹³C": {"I": "1/2", "γ/2π_MHz/T": 10.708, "natural_abundance_percent": 1.07, "tests_on_radicals": {"with s-like spin": {"all_electron_a_in_HSE06_MHz": 288, "VASP's_error_percent": {"HSE06": 1, "r²SCAN": 9, "PBEsol": 5}}, "with pure p spin": {"all_electron_a_in_HSE06_MHz": 83.2, "VASP's_error_percent": {"HSE06": 5, "r²SCAN": 40, "PBEsol": 19}}, "VASP's_error_in_b_in_HSE06_percent": 3}}}, "about_the_shells": "No symmetry was imposed on the runs. The approximate point group has those of the crystal's operations that keep the nearby atoms within 0.07 Å (0.2 Å in a flexible network, if its bonds match), and the main spins and their couplings within 15%, in HSE06 or on a mesh if one was run. Spins and tensors are averaged over it, since the supercell and its k-point often have less symmetry than the defect. Where they split like nuclei by more than that, the group found is too low. A shell is the nuclei of one element that lie about as far from the defect's middle and whose principal values match within about 5% of the largest, by symmetry or by chance. Its values are their mean, and its place, neighbours and axis are those of one of them. Only the defect's own atoms, those with the most spin and the most strongly coupled are given, and none that lies nearly as close to the defect's image in the next cell. The values are for one frozen structure, whose spin can be gathered on fewer atoms than ESR finds. A real centre that hops or tunnels between like distortions shows their average, and one on another of the host's sites may differ.", "approximate_point_group": "C1", "shells": [{"nucleus": "⁹⁹Tc", "count": 1, "role": "the defect's own and the one with the most spin in HSE06", "place_Å": "0.00 0.00 0.00", "neighbours": "4 C at 1.97 to 2.04 Å", "spin_on_each_atom": {"HSE06": 0.828, "DD-PBE0": 0.8, "r²SCAN": 0.797, "PBEsol": 0.731, "PBEsol on the mesh": 0.728}, "spin_in_its_sphere_in_HSE06": {"s": 0.005, "p": -0.003, "d": 0.761}, "isotropic_a_MHz": {"HSE06": -236, "DD-PBE0": -223, "r²SCAN": -220, "PBEsol": -150, "PBEsol on the mesh": -147}, "core's_part_of_a_in_HSE06_MHz": -71.5, "axial_b_MHz": {"HSE06": 108, "DD-PBE0": 105, "r²SCAN": 92.1, "PBEsol": 93.8, "PBEsol on the mesh": 104}, "principal_values_in_HSE06_MHz": [-271, -20.0], "axis_of_b_in_HSE06": "0.69 -0.42 -0.60", "quadrupole_coupling_eQVzz/h_MHz": {"HSE06": -38.5, "DD-PBE0": -36.9, "r²SCAN": -34.2, "PBEsol": -31.0, "PBEsol on the mesh": -35.9}, "η_in_HSE06": 0.62}, {"nucleus": "²⁹Si", "count": 1, "place_Å": "-1.53 0.90 -2.44", "from_the_nearest_atom_with_the_most_spin_Å": 3.02, "neighbours": "4 C at 1.88 to 1.90 Å", "spin_on_each_atom": {"HSE06": 0.017, "DD-PBE0": 0.018, "r²SCAN": 0.018, "PBEsol": 0.019, "PBEsol on the mesh": 0.02}, "spin_in_its_sphere_in_HSE06": {"s": 0.005, "p": 0.009, "d": 0.001}, "isotropic_a_MHz": {"HSE06": -49.1, "DD-PBE0": -50.3, "r²SCAN": -53.2, "PBEsol": -51.8, "PBEsol on the mesh": -56.4}, "axial_b_MHz": {"HSE06": -3.49, "DD-PBE0": -3.55, "r²SCAN": -3.64, "PBEsol": -3.56, "PBEsol on the mesh": -3.85}, "principal_values_in_HSE06_MHz": [-56.1, -46.0, -45.3], "axis_of_b_in_HSE06": "0.04 -0.02 1.00"}, {"nucleus": "²⁹Si", "count": 2, "place_Å": "-1.52 -2.69 0.10", "from_the_nearest_atom_with_the_most_spin_Å": 3.09, "neighbours": "4 C at 1.88 to 1.89 Å", "spin_on_each_atom": {"HSE06": 0.016, "DD-PBE0": 0.017, "r²SCAN": 0.017, "PBEsol": 0.018, "PBEsol on the mesh": 0.018}, "spin_in_its_sphere_in_HSE06": {"s": 0.004, "p": 0.009, "d": 0.001}, "isotropic_a_MHz": {"HSE06": -41.0, "DD-PBE0": -42.1, "r²SCAN": -45.0, "PBEsol": -43.9, "PBEsol on the mesh": -44.5}, "axial_b_MHz": {"HSE06": -3.17, "DD-PBE0": -3.25, "r²SCAN": -3.34, "PBEsol": -3.35, "PBEsol on the mesh": -3.46}, "principal_values_in_HSE06_MHz": [-47.3, -37.9, -37.8], "axis_of_b_in_HSE06": "0.84 0.46 -0.28"}, {"nucleus": "²⁹Si", "count": 1, "place_Å": "1.59 2.68 0.10", "from_the_nearest_atom_with_the_most_spin_Å": 3.12, "neighbours": "4 C at 1.87 to 1.89 Å", "spin_on_each_atom": {"HSE06": 0.014, "DD-PBE0": 0.015, "r²SCAN": 0.015, "PBEsol": 0.016, "PBEsol on the mesh": 0.017}, "spin_in_its_sphere_in_HSE06": {"s": 0.004, "p": 0.008, "d": 0.001}, "isotropic_a_MHz": {"HSE06": -36.2, "DD-PBE0": -36.9, "r²SCAN": -39.6, "PBEsol": -37.8, "PBEsol on the mesh": -40.8}, "axial_b_MHz": {"HSE06": -3.07, "DD-PBE0": -3.14, "r²SCAN": -3.23, "PBEsol": -3.22, "PBEsol on the mesh": -3.28}, "principal_values_in_HSE06_MHz": [-42.3, -33.2, -33.0], "axis_of_b_in_HSE06": "-0.02 0.93 0.35"}, {"nucleus": "²⁹Si", "count": 1, "place_Å": "0.03 -1.81 -2.44", "from_the_nearest_atom_with_the_most_spin_Å": 3.04, "neighbours": "4 C at 1.88 to 1.90 Å", "spin_on_each_atom": {"HSE06": 0.007, "DD-PBE0": 0.008, "r²SCAN": 0.008, "PBEsol": 0.01, "PBEsol on the mesh": 0.007}, "spin_in_its_sphere_in_HSE06": {"s": 0.002, "p": 0.004}, "isotropic_a_MHz": {"PBEsol": -26.6, "PBEsol on the mesh": -18.9}, "axial_b_MHz": {"HSE06": -1.75, "DD-PBE0": -1.84, "r²SCAN": -1.88, "PBEsol": -2.2, "PBEsol on the mesh": -1.63}, "principal_values_in_HSE06_MHz": [-18.1, -17.6], "axis_of_b_in_HSE06": "-0.02 0.18 0.98"}, {"nucleus": "²⁹Si", "count": 1, "place_Å": "-3.09 -0.01 0.11", "from_the_nearest_atom_with_the_most_spin_Å": 3.1, "neighbours": "4 C at 1.87 to 1.89 Å", "spin_on_each_atom": {"HSE06": 0.009, "DD-PBE0": 0.009, "r²SCAN": 0.01, "PBEsol": 0.011, "PBEsol on the mesh": 0.009}, "spin_in_its_sphere_in_HSE06": {"s": 0.002, "p": 0.005}, "isotropic_a_MHz": {"PBEsol": -21.8, "PBEsol on the mesh": -14.4}, "axial_b_MHz": {"HSE06": -1.86, "DD-PBE0": -1.95, "r²SCAN": -2.05, "PBEsol": -2.25, "PBEsol on the mesh": -1.74}, "principal_values_in_HSE06_MHz": [-16.1, -15.6], "axis_of_b_in_HSE06": "0.84 0.53 -0.10"}, {"nucleus": "¹³C", "count": 2, "place_Å": "-1.63 0.96 -0.55", "from_the_nearest_atom_with_the_most_spin_Å": 1.97, "neighbours": "3 Si at 1.87 to 1.89 Å and 1 Tc at 1.97 Å", "spin_on_each_atom": {"HSE06": 0.013, "DD-PBE0": 0.017, "r²SCAN": 0.018, "PBEsol": 0.025, "PBEsol on the mesh": 0.026}, "spin_in_its_sphere_in_HSE06": {"s": -0.002, "p": -0.005}, "isotropic_a_MHz": {"HSE06": -13.7, "DD-PBE0": -12.5, "r²SCAN": -9.18, "PBEsol": -9.79, "PBEsol on the mesh": -9.68}, "core's_part_of_a_in_HSE06_MHz": 0.69, "axial_b_MHz": {"HSE06": 2.09, "DD-PBE0": 2.12, "r²SCAN": 2.09, "PBEsol": 2.27, "PBEsol on the mesh": 2.32}, "principal_values_in_HSE06_MHz": [-16.2, -15.3, -9.49], "axis_of_b_in_HSE06": "-0.24 -0.04 0.97"}, {"nucleus": "¹³C", "count": 1, "place_Å": "0.02 0.00 2.04", "from_the_nearest_atom_with_the_most_spin_Å": 2.04, "neighbours": "3 Si at 1.87 to 1.88 Å and 1 Tc at 2.04 Å", "spin_on_each_atom": {"HSE06": 0.01, "DD-PBE0": 0.014, "r²SCAN": 0.014, "PBEsol": 0.023, "PBEsol on the mesh": 0.022}, "spin_in_its_sphere_in_HSE06": {"s": -0.002, "p": -0.005}, "isotropic_a_MHz": {"HSE06": -14.3, "DD-PBE0": -13.1, "r²SCAN": -9.14, "PBEsol": -10.4, "PBEsol on the mesh": -10.7}, "core's_part_of_a_in_HSE06_MHz": 0.56, "axial_b_MHz": {"HSE06": 1.72, "DD-PBE0": 1.79, "r²SCAN": 1.81, "PBEsol": 2.04, "PBEsol on the mesh": 1.93}, "principal_values_in_HSE06_MHz": [-16.5, -15.6, -10.9], "axis_of_b_in_HSE06": "0.76 -0.65 0.08"}], "agreement_between_methods": {"about": "Each is against HSE06. The overlap is 1 − Σ|s − s′|/Σ(|s| + |s′|) over all atoms, and is 1 where their spins are the same. The counts and the mean are over the shells above that have a principal value of 5 MHz or more in HSE06, and the mean is of the changes' sizes, in the principal value whose axis lies nearest to that of HSE06's largest.", "DD-PBE0": {"overlap_of_the_atoms'_spins": 0.97, "shells_with_the_same_sign_of_a": "8 of 8", "same_strongest_shell": true, "mean_change_in_the_largest_principal_value_percent": 4}, "r²SCAN": {"overlap_of_the_atoms'_spins": 0.96, "shells_with_the_same_sign_of_a": "8 of 8", "same_strongest_shell": true, "mean_change_in_the_largest_principal_value_percent": 15}, "PBEsol": {"overlap_of_the_atoms'_spins": 0.9, "shells_with_the_same_sign_of_a": "8 of 8", "same_strongest_shell": true, "mean_change_in_the_largest_principal_value_percent": 17}}, "host_crystal": {"space_group": "P6_3mc", "primitive_cell_Å": ["3.0779 0.0000 0.0000", "-1.5390 2.6655 0.0000", "0.0000 0.0000 10.0772"], "supercell_matrix": [[0, 4, 0], [2, -1, -1], [-5, -2, 0]], "nearest_image_Å": 12.3}, "run_times": ["a rough start in PBEsol or PBEsol+U, an HSE06 relaxation, and the couplings in HSE06 and then in the three other methods, and in PBEsol on a mesh, in VASP (160 atoms): 10,477 s on 16 vCPUs (AMD EPYC)."]}